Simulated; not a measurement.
{"formula": "Sr6ZnAl2", "space_group": "Immm", "property": "Bader charges", "method": {"name": "r²SCAN, with Bader's analysis of the density", "program": "our DFT code", "known_error": "In our tests on over 100 crystals, our DFT code's and VASP's mean charges of an element differed by 0.01 e in the median, and by about 0.3 e at most, in perchlorates, where our DFT code's match a calculation with all the electrons."}, "notes": ["Sites are numbered by element in the order of the structure's list, and are given only where an element's atoms differ by 0.05 e or more.", "A Bader charge is not an oxidation state: in a salt it's usually smaller, and in an alloy it also counts how the atoms share the space.", "Our own script averages the atoms' charges, and gives any maximum of the density on a bond between two like atoms of a non-metal or metalloid to those atoms.", "The remaining notes are on the crystal's structure and ground state.", "r²SCAN can give a metal moments that are too large, or that the real one lacks, and can choose the wrong order."], "caution": "Some of these results are doubtful; see the notes after them.", "values": {"mean_charges_e": null}, "structure": {"cell": {"a": 10.788, "b": 11.057, "c": 11.982}, "sites": [["Sr", "8l", 0, 0.3025, 0.3241], ["Sr", "8m", 0.1969, 0, 0.2436], ["Sr", "8n", 0.1789, 0.2682, 0], ["Zn", "2a", 0, 0, 0], ["Zn", "2c", 0.5, 0.5, 0], ["Al", "4e", 0.3704, 0, 0], ["Al", "4j", 0.5, 0, 0.3921]], "relaxed_in": "r²SCAN", "starting_structure": "a calculated one from the Alexandria database"}, "ground_state": {"method": "r²SCAN", "program": "our DFT code", "energy_above_hull_meV_per_atom": 81, "magnetic_order": "ferromagnetic"}, "notes_on_the_results": {"notes": ["A run for this analysis departs from the ground state's: a moment differs by 2.12 μB. So one of the two isn't converged, or they are in different states. For that reason its figures, which follow, don't count as the crystal's values.", "Bader charges, in e, as each element's mean: Sr +1.04, Zn −1.98 and Al −1.91.", "The density has maxima away from the nuclei, whose 0.46 electrons per formula unit belong to no atom.", "Where an element's atoms differ, their charges by site are: Sr1 +1.07, Sr2 +0.93, Sr3 +1.13, Zn1 −1.88 and Zn2 −2.07.", "The atoms' regions have mean volumes, in Å³, of: Sr 29.8, Zn 64.7 and Al 51.7. They leave out 3% of the cell, where the density is under 0.001 electrons per bohr³ or belongs to no atom."]}, "run_times": {"this_property": ["Our DFT code, r²SCAN single point with Bader charges, 2 runs (18 atoms, 5×5×5 k-mesh, spin-polarised): 6.4 to 11 min each on 16 vCPUs (Intel Xeon)."]}}